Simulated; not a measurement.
{"formula": "MnV3(PO4)4", "space_group": "Pm", "property": "band gap", "method": {"name": "HSE06, without phonons or spin–orbit coupling", "program": "dft", "known_error": "In our tests on 44 magnetic insulators of 3d metals, HSE06 missed the measured gap, mostly an edge of absorption, by 0.7 eV on average, and was usually too wide."}, "notes": ["The least direct gap is taken within one spin.", "HSE06 can hold up moments and open a false gap in a compound that is really a metal, as many with one d electron or a mixed valence are.", "Coordinates of k are in the reciprocal axes of the conventional cell.", "The remaining notes are on the crystal's structure and ground state.", "r²SCAN+U can choose the wrong magnetic order, or give one to a crystal that really has none."], "structure": {"cell": {"a": 4.837, "b": 5.797, "c": 9.898, "beta": 90.77}, "sites": [["Mn", "1a", 0.0215, 0, -0.0006], ["V", "1a", 0.4383, 0, 0.5063], ["V", "1b", 0.5278, 0.5, 0.0552], ["V", "1b", 0.9392, 0.5, 0.5426], ["P", "1a", 0.5453, 0, 0.1873], ["P", "1a", 0.8716, 0, 0.6788], ["P", "1b", 0.0928, 0.5, 0.8735], ["P", "1b", 0.3668, 0.5, 0.3675], ["O", "1a", 0.178, 0, 0.6502], ["O", "1a", 0.2375, 0, 0.1711], ["O", "1a", 0.6307, 0, 0.3347], ["O", "1a", 0.811, 0, 0.8265], ["O", "1b", 0.1189, 0.5, 0.7213], ["O", "1b", 0.3002, 0.5, 0.2166], ["O", "1b", 0.6751, 0.5, 0.3937], ["O", "1b", 0.7877, 0.5, 0.9091], ["O", "2c", 0.2548, 0.2996, 0.9445], ["O", "2c", 0.2206, 0.2949, 0.4413], ["O", "2c", 0.6835, 0.211, 0.1122], ["O", "2c", 0.7229, 0.2058, 0.6031]], "relaxed_in": "r²SCAN+U (U = 1.7 eV on Mn and 1 eV on V)", "starting_structure": "a calculated one from the Materials Project"}, "values": {"band_gap_eV": 0.93, "gap_type": "indirect", "valence_top_at": "zone-boundary point k = (0, 0.5, 0.5)", "conduction_bottom_at": "zone-boundary point k = (0.5, 0.5, −0.5)", "least_direct_gap_eV": 1.08, "least_direct_gap_at": "zone-boundary point k = (0, 0.5, 0.5)", "sizes_of_the_largest_moments_within_atomic_spheres_μB": {"Mn": 4.03, "V": 1.54}}, "ground_state": {"method": "r²SCAN+U", "program": "dft", "energy_above_hull_meV_per_atom": 44, "band_gap_eV": 0.14, "magnetic_order": "ferromagnetic"}, "notes_on_the_results": {"notes": ["Both edges belong to the majority spin."]}, "run_times": {"this_property": ["HSE06 single point with band energies, 3 runs (24 atoms, 30 k-points, spin-polarised): from 91 s (bands at 5 k-points) to 1.7 min (bands at 7 k-points) on 16 vCPUs (AMD EPYC), summing to 4.8 min.", "PBEsol+U single point, 2 runs (24 atoms, 12 k-points, spin-polarised): 16 to 26 s each on 4 vCPUs (AMD EPYC).", "PBEsol+U search for the lowest filling of the orbitals (24 atoms, 12 k-points, spin-polarised, light settings): 2.1 min on 4 vCPUs (AMD EPYC).", "Together these used 89 vCPU-minutes."]}}